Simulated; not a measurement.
{"formula": "Sr2CaWO6", "space_group": "P2_1/c", "property": "the gap and the moments in a hybrid functional", "method": {"name": "a hybrid functional, starting from the crystal as relaxed in r²SCAN", "program": "dft", "settings": {"hybrid": "B3LYP"}, "run_in": "B3LYP", "as_run": ["The DFT code calculated the crystal as relaxed in r²SCAN, with no atom moved, in B3LYP, which has 20% exact exchange at every range, with parameters fitted to molecules."], "in_general": "Bands and any moments are made self-consistent in the hybrid from the ground state's magnetic order, with atoms held and without spin–orbit coupling. The less a crystal screens, the more exact exchange it needs. In our tests against 125 nonmagnetic solids' measured gaps, HSE06 was mostly nearer where PBE0 gave under 5 eV, which averaged 0.5 too wide. PBE0 was nearer above. Beyond 6.5 eV both fell short. The DFT code gives the levels and the moments, and our own scripts find the band edges among them."}, "notes": ["The DFT code calculated the crystal as relaxed in r²SCAN, with no atom moved, in B3LYP, which has 20% exact exchange at every range, with parameters fitted to molecules."], "structure": {"cell": {"a": 5.759, "b": 5.876, "c": 10.026, "beta": 125.22}, "sites": [["Sr", "4e", 0.2391, 0.0426, 0.7485], ["Ca", "2a", 0, 0, 0], ["W", "2d", 0.5, 0, 0.5], ["O", "4e", 0.1918, 0.1874, 0.4602], ["O", "4e", 0.2691, 0.7325, 0.4524], ["O", "4e", 0.3557, 0.0271, 0.2733]], "relaxed_in": "r²SCAN", "starting_structure": "a measured one from the Crystallography Open Database"}, "values": {"band_gap_by_B3LYP_in_eV": 4.98}, "notes_on_the_results": {"notes": ["Band gap (B3LYP): 4.98 eV, indirect, from a point near k = (0.02, 0.37, 0.22) to Γ. The least direct gap is 5.02 eV, at Γ. r²SCAN's own gap is 3.59 eV, and its least direct gap is 3.63 eV. Here k is in the reciprocal axes of the conventional cell."]}, "run_times": {"this_calculation": ["B3LYP single point with band energies (20 atoms, 24 k-points, bands at 8 k-points): 57 s on 16 vCPUs (AMD EPYC)."]}}